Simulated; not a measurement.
{"formula": "SrLaSbTe", "space_group": "R3m", "property": "point defect", "of": {"defect": "F on Te's site"}, "method": {"name": "HSE06 supercell at one k-point, with the atoms held where r²SCAN+rVV10 left them after a search in PBEsol, and corrected for its size", "program": "VASP 6.6.1, with our DFT code for the band gap and the permittivities, and pydefect 0.10.1 for the correction"}, "notes": ["Charges from +1 to −1 were calculated, in a supercell of 48 atoms whose images lie 12.4 Å apart. There, at one mean-value k-point, away from Γ, VASP relaxed eleven defect structures with PBEsol, and then, with r²SCAN+rVV10, the best at each charge that the defect held. A relaxation stops, often at its first step in the second functional, once it is predicted to gain under 4 meV more in the first or 8 meV in the second, and that gain is counted. One that runs out of steps may have up to 50 meV left. The size correction (after Kumagai and Oba) uses a static permittivity of 14.7 to 19.0 by axis.", "Only the nearest neighbours are listed, so longer bonds may be left out.", "A shallow level's depth isn't the hybrid's own, since the model takes its mass and permittivity from the study in r²SCAN.", "The remaining notes are on the crystal's structure and ground state.", "Without spin–orbit coupling, a narrow gap in r²SCAN+rVV10 of a compound of Sb, Te, Hg or Tl can be too wide as well as too narrow.", "With spin–orbit coupling a gap in r²SCAN+rVV10 is usually too narrow, so it needn't be nearer the real one than the gap without."], "caution": "Some of these results are doubtful; see the notes after them.", "values": {"host_band_gap_eV": 0.91, "stable_charges": [1, 0], "transition_levels": [{"charges": "+1/0", "above_valence_band_eV": 0.9, "below_conduction_band_eV": 0.01, "kind": "shallow donor"}]}, "structure": {"cell": {"a": 4.674, "c": 22.954}, "sites": [["Sr", "3a", 0, 0, 0], ["La", "3a", 0, 0, 0.4928], ["Sb", "3a", 0, 0, 0.7514], ["Te", "3a", 0, 0, 0.2448]], "relaxed_in": "r²SCAN+rVV10", "starting_structure": "a calculated one from the Alexandria database"}, "ground_state": {"method": "r²SCAN+rVV10", "program": "our DFT code", "energy_above_hull_meV_per_atom": 66, "magnetic_order": "none"}, "notes_on_the_results": {"notes": ["VASP then ran HSE06 on two of the defect's structures and on the perfect cell, with the atoms held. Those are the states that were stable in r²SCAN or might become so, and the hybrid hasn't tested any other charge. The valence-band top is the perfect cell's highest level, moved by r²SCAN's step from its k-point to the true top, and the gap of 0.9 eV is HSE06's by our DFT code. These values leave out spin–orbit coupling, which narrows the ground state's gap by 0.20 eV.", "As the Fermi level rises through the gap, the defect's charge goes from +1 to 0. (+1/0) is shallow: no deeper state of its electron was found, and a hydrogen-like model with a calculated band mass of 0.32 free-electron masses binds it by roughly 0.014 eV. No negative state was found to be stable in the gap.", "Counting from the valence-band top, the study from r²SCAN+rVV10's energies, in the same gap, has (+1/0) shallow, about 0.014 eV from the conduction-band bottom by a hydrogen-like model.", "At a charge of +1, it has 1 La at 2.47 Å and 2 Sr at 2.66 Å, where Te had 3 La at 3.34 Å and 3 Sr at 3.38 Å (of which 1 Sr is now 4.47 Å away and 2 La are now 4.36 Å away), and lies 1.3 Å off the site.", "In HSE06 some of the charge is in a band at a charge of 0, so that state is left out.", "Much of the conduction-band bottom lies on La, whose 4f levels r²SCAN+rVV10 misplaces, so the defect's levels are less sure than usual. At a charge of −1 the extra electrons spread widely from each of the search's usual starting structures that settled in PBEsol, whose conduction band lies too low. So four distorted starting structures were relaxed again at a k-point where that band lies 0.23 eV higher. None gave a settled structure with those electrons localised in the gap. A DX centre isn't ruled out.", "These further numbers aren't settled. A state at a charge of 0 isn't counted, since some of the charge is in a band. If it is counted, then by HSE06's own states, at +1 and 0, (+1/0) lies 0.35 eV inside the conduction band. The energy of so spread an electron depends on the cell. At its one k-point, the perfect crystal's lowest empty level lies 0.51 eV above the conduction-band bottom, and the electron gains up to 0.08 eV by exchange with itself."], "on_the_method": {"known_error": "Twenty donors' levels were 0.13 eV from measured ones on average, but the eight deeper than 0.1 eV were 0.3 off and the worst 1.2."}}, "run_times": {"this_property": ["Our DFT code, r²SCAN single point, 2 runs (4 atoms): 5 s (64 k-points) and 9 s (256 k-points) on 4 vCPUs (AMD EPYC).", "Our DFT code, r²SCAN single point with band energies, 3 runs (4 atoms): from 6 s (108 k-points, bands at 4 k-points) to 13 s (196 k-points, bands at 98 k-points) on 4 vCPUs (AMD EPYC), summing to 27 s.", "Our DFT code, HSE06 single point (4 atoms, 108 k-points): 15 s on 16 vCPUs (AMD EPYC).", "Our DFT code, r²SCAN DFPT Γ-point phonons, permittivity and Born charges with their ground state (4 atoms, 196 k-points, further k-points of its own for the field's response): 38 s on 16 vCPUs (AMD EPYC).", "pydefect, finite-size charge corrections, 10 runs: 2 to 3 s each on 4 vCPUs, summing to 22 s.", "Its runs, timed or not, include those on the perfect crystal, and the semilocal search for the defect's structures."]}}